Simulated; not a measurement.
{"formula": "CsTiSn2Cl8", "space_group": "P-1", "property": "relaxed structure and formation energy", "method": {"name": "r²SCAN+U+rVV10 (U = 1.4 eV on Ti)", "program": "dft", "known_error": "On oxides and halides with a U in our tests, it missed measured formation enthalpies by 0.03 eV per atom and volumes by 2% on average. Its competing phases and elements may have used any of our builds. Put on one zero, their energies agreed within 0.13 meV per atom in nine of ten, but about one magnetic run in fifty ended in another state."}, "notes": ["The values with spin–orbit coupling rest on a further run, with no atom moved and the spins started along c. All the others leave it out.", "The hull is built from a list of measured and predicted phases of these elements, in the same method. Most of those were relaxed by a learned potential and then loosely by DFT, which in a few left the potential's cell as it was.", "The energies of the metals with a U, and of O₂, F₂ and Cl₂, each have a shift that is fitted to measured formation enthalpies.", "A label such as Cl1 counts that element's sites, in the structure's order.", "The formation energy is relative to bcc Cs, Ti's fitted energy, grey Sn and Cl₂'s fitted energy.", "Our list of phases has no other structure of this formula, so none was compared.", "In our tests on five chlorides and bromides, the gap in r²SCAN with a U was up to 1.5 eV too narrow.", "r²SCAN+U+rVV10 can choose the wrong magnetic order, or give one to a crystal that really has none.", "A U can give moments to a compound with one d electron that really has none, as it does the metal SrVO₃, and VO₂, whose ions really pair."], "caution": "Some of these results are doubtful; see the notes after them.", "structure": {"cell": {"a": 6.247, "b": 6.227, "c": 9.342, "alpha": 77.44, "beta": 82.15, "gamma": 91.81}, "sites": [["Cs", "1a", 0, 0, 0], ["Ti", "1b", 0, 0, 0.5], ["Sn", "2i", 0.548, 0.4776, 0.2499], ["Cl", "2i", 0.0797, 0.7162, 0.7188], ["Cl", "2i", 0.1556, 0.7882, 0.341], ["Cl", "2i", 0.3498, 0.221, 0.4875], ["Cl", "2i", 0.4863, 0.2159, 0.0892]], "relaxed_in": "r²SCAN+U+rVV10 (U = 1.4 eV on Ti)", "before_relaxation": {"source": "a calculated one from the Alexandria database", "space_group": "P-1", "cell": {"a": 6.474, "b": 7.013, "c": 9.422, "alpha": 77.58, "beta": 83.72, "gamma": 86.11}, "sites": [["Cs", "1a", 0, 0, 0], ["Ti", "1b", 0, 0, 0.5], ["Sn", "2i", 0.4979, 0.4276, 0.2568], ["Cl", "2i", 0.1243, 0.7494, 0.7131], ["Cl", "2i", 0.1685, 0.8144, 0.3401], ["Cl", "2i", 0.3128, 0.1961, 0.4841], ["Cl", "2i", 0.4451, 0.2401, 0.0638]]}}, "values": {"formation_energy_eV_per_atom": -1.555, "energy_above_hull_meV_per_atom": 74, "band_gap_eV": 1.98, "gap_is_direct": false, "least_direct_gap_eV": 2.01, "density_g_per_cm3": 3.32, "volume_Å3_per_atom": 29.22, "magnetic_order": "ferromagnetic", "kind_of_order_is_decided_in_this_method": false, "net_moment_μB_per_formula_unit": 1.0, "formation_energy_with_spin_orbit_eV_per_atom": -1.55, "band_gap_with_spin_orbit_eV": 1.97, "dimensions_of_bonding": 2, "is_polar": false, "nearest_neighbours_Å": {"Ti–Cl": 2.33, "Sn–Cl": 2.5, "Cs–Cl": 3.45}, "neighbours": {"Cs": "8 Cl at 3.45 to 3.58 Å", "Ti": "6 Cl (2 at 2.33, 2 at 2.51 and 2 at 2.52 Å) [TiCl₆ octahedron, angles 87 to 93°]", "Sn": "5 Cl (3 at 2.50 to 2.68 and 2 at 3.30 to 3.36 Å) [SnCl₃ trigonal pyramid; 1 more Cl at 3.51 Å]", "Cl1": "1 Ti at 2.51 Å, 1 Sn at 2.68 Å (Ti–Cl–Sn 127°) and 1 Cs at 3.46 Å", "Cl2": "1 Ti at 2.33 Å, 1 Sn at 3.30 Å and 1 Cs at 3.45 Å", "Cl3": "1 Ti at 2.52 Å and 1 Sn at 2.57 Å (Ti–Cl–Sn 124°)", "Cl4": "1 Sn at 2.50 Å and 2 Cs at 3.56 and 3.58 Å"}, "lowest_mixture_of_other_formulas": [{"formula": "SnCl2", "space_group": "Pnma", "share_of_atoms": 0.5, "formation_energy_eV_per_atom": -1.144, "structure_is_from": "the Materials Project"}, {"formula": "Cs3Ti2Cl9", "space_group": "Cmc2_1", "share_of_atoms": 0.292, "formation_energy_eV_per_atom": -2.166, "structure_is_from": "the Materials Project"}, {"formula": "CsTi2Cl7", "space_group": "P2/c", "share_of_atoms": 0.208, "formation_energy_eV_per_atom": -2.041, "structure_is_from": "the Materials Project"}], "energy_above_that_mixture_meV_per_atom": 74}, "notes_on_the_results": {"notes": ["DFT reaches this structure both by itself and after a learned potential has taken the relaxation's first steps. No distortion of lower symmetry was looked for, except any that an order of spins or orbitals brings, so the crystal may be unstable against one.", "The lowest orders that were compared lie within 1 meV per magnetic atom of each other, so in this method the crystal would order only below about 10 K, if at all, unless other pairs of spins couple more strongly.", "The crystal's relaxation moved far from the starting structure.", "Through its 6 Cl, Ti shares corners with 6 Sn. Through its 5 Cl, Sn shares an edge with 1 Sn, and corners with 3 Ti. That count leaves out Cs.", "The strongest bonds, judged by their lengths, form layers, and the shortest contact between those is Sn–Cl at 3.30 Å.", "The magnetic order is undecided, since the lowest states are too close to rank with confidence.", "Occupations of the d shells' natural orbitals, out of 1 for each spin, with U = 1.4 eV on Ti: Ti, majority 0.98, 0.30, 0.18, 0.13, 0.12 and minority 0.25, 0.18, 0.11, 0.10, 0.05.", "The electrons with a U may settle in several states, and this is the lowest that a search found in this cell.", "The band gap is indirect, from the zone-boundary point k = (0.5, 0, 0.5) to the zone-boundary point k = (0, 0.5, 0). Both edges of the gap belong to the majority spin. The least direct gap within one spin lies at the zone-boundary point k = (0.5, 0, 0.5). Here k is in the reciprocal axes of the conventional cell."]}, "run_times": {"relaxation_and_ground_state": ["The learned potential PET-MAD, first guess at the structure, which DFT may not use (12 atoms): 21 s on 4 vCPUs (AMD EPYC).", "r²SCAN+U+rVV10 single point, 24 runs (spin-polarised): from 4 s (12 atoms, 32 k-points, light settings) to 13 s (24 atoms, 40 k-points, light settings) on 16 vCPUs (AMD EPYC), summing to 2.7 min.", "r²SCAN+U+rVV10 single point, 3 runs (12 atoms, light settings): from 6 s (32 k-points) to 8 s (18 k-points, spin-polarised) on 4 vCPUs (AMD EPYC), summing to 22 s.", "r²SCAN+U+rVV10 search for the lowest filling of the orbitals, 3 runs (12 atoms, spin-polarised, light settings): from 16 s (12 k-points) to 40 s (8 k-points) on 4 vCPUs (AMD EPYC), summing to 89 s.", "r²SCAN+U+rVV10 relaxation, 6 runs (spin-polarised): from 7 s (12 atoms, 24 k-points, 2 steps) to 24 s (24 atoms, 60 k-points, 2 steps) on 16 vCPUs (AMD EPYC), summing to 87 s.", "r²SCAN+U+rVV10 single point with band energies, 4 runs (12 atoms, spin-polarised): from 7 s (24 k-points, bands at 15 k-points) to 15 s (120 k-points, bands at 140 k-points) on 16 vCPUs (AMD EPYC), summing to 46 s.", "r²SCAN+U+rVV10+SOC single point with band energies (12 atoms, 24 k-points, bands at 15 k-points): 12 s on 16 vCPUs (AMD EPYC).", "Together these used 91 vCPU-minutes."]}}